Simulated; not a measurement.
{"formula": "Rb2NaUCl6", "space_group": "P2_1/c", "property": "magnetic ordering temperature, exchange couplings and magnons", "method": {"name": "r²SCAN+U (U = 1 eV on uranium) fit to collinear orders' energies, with a classical Monte Carlo", "program": "The DFT code and UppASD 6.0.2", "known_error": "Our tests had too few crystals with such spins to give its error."}, "notes": ["These values belong to the calculated collinear order, which may well not be the real one, and another order would have others.", "The couplings are from the energies of collinear orders, with the relaxed crystal held. 13 runs were made, in cells of up to 40 atoms. The k-meshes have 9 to 18 points.", "The remaining notes are on the crystal's structure and ground state.", "The ground state's moments on uranium are the spins alone, without the orbital moments that spin–orbit coupling brings. The real moments on uranium, and their order, may be quite different, or they may vanish.", "In our tests on UO₂, CeO₂ and CeF₃, the gap in r²SCAN+U was about 1 to 3 eV too narrow (against the measured gaps in Chen and Kaltsoyannis, J. Phys. Chem. C 126, 11426, 2022; Lukens et al., Chemical Science, 2023; and Itoh et al., Journal of Luminescence, 2009).", "With spin–orbit coupling a gap in r²SCAN+U is usually too narrow, so it needn't be nearer the real one than the gap without.", "r²SCAN+U can choose the wrong magnetic order, or give one to a crystal that really has none."], "caution": "Some of these results are doubtful; see the notes after them.", "structure": {"cell": {"a": 7.491, "b": 7.789, "c": 13.038, "beta": 124.5}, "sites": [["Rb", "4e", 0.2302, 0.0622, 0.7487], ["Na", "2a", 0, 0, 0], ["U", "2d", 0.5, 0, 0.5], ["Cl", "4e", 0.1585, 0.2005, 0.4567], ["Cl", "4e", 0.2582, 0.7062, 0.4564], ["Cl", "4e", 0.3348, 0.0209, 0.2499]], "relaxed_in": "r²SCAN+U (U = 1 eV on uranium)", "starting_structure": "a calculated one from the Alexandria database"}, "values": {"curie_temperature_K": null}, "ground_state": {"method": "r²SCAN+U", "program": "dft", "energy_above_hull_meV_per_atom": 20, "magnetic_order": "ferromagnetic", "kind_of_order_is_decided_in_this_method": false}, "notes_on_the_results": {"notes": ["Because of the f moments of U, none of the figures below is given as a value.", "They are fitted to E = −Σ J e·e over pairs of unit vectors, so a positive J favours parallel spins. There are 4 couplings, out to 7.8 Å, which take in those of longer bonds. The fit misses the energies by 0.00 meV per spin, where those energies span 0.06 meV per spin. The spins are U 3.0 μB, by the orders' net moments. Spin–orbit coupling is left out, and the functional describes the f moments of U badly, so what follows may be far from the truth.", "No coupling reaches 0.01 meV, so its spins are as good as free, and there are no values.", "The remaining notes are on the crystal's structure and ground state.", "The magnetic order is undecided, since the lowest states are too close to rank with confidence. The spins lie 7.5 Å or more apart and hardly couple, so they would be paramagnetic at all but the lowest temperatures."]}, "run_times": {"this_property": ["r²SCAN+U single point, 12 runs (spin-polarised): from 34 s (20 atoms, 18 k-points) to 1.8 min (40 atoms, 12 k-points) on 16 vCPUs (Intel Xeon), summing to 14 min.", "r²SCAN+U single point (20 atoms, 18 k-points, spin-polarised): 93 s on 4 vCPUs (Intel Xeon).", "Together these used 3.7 vCPU-hours."]}}